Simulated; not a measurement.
{"property": "how strain changes a hop's barrier", "host": "wurtzite GaN", "formula": "GaN", "defect": "an interstitial Sn", "symbol": "Sn_i", "method": "Plane-wave PAW DFT, in a supercell of 156 sites with one k-point away from Γ, Gaussian smearing of 0.01 eV and no symmetry, at 0 K and without vibrations, dispersion or spin–orbit coupling. The starts are the lowest form and the highest saddle of the lowest path for long-range travel that a search with elastic bands had found in r²SCAN, without strain and with an older build. r²SCAN relaxed the atoms to 0.005 eV/Å without strain, and to 0.01 at each strain of the series. The saddle, to twice those forces, came from a minimum-mode search that tested its curvature and order once but not its ends, and was mostly followed by relaxations across that mode and our own Newton steps along it. HSE06 and PBEsol each moved the atoms again, without strain. Each method has its own lattice and elastic constants, and its cutoff's middle is 570 eV in r²SCAN, 510 eV in HSE06 and 510 eV in PBEsol. Each relaxed cell was searched for lower electronic states. A strained one starts from the unstrained structure and magnetic order, so another form may come lower under strain. Dipoles come from the stress less the perfect supercell's, averaged over the defect's own symmetry. Charged formation energies have Kumagai and Oba's correction, with r²SCAN's static permittivity and its slope in the strain. Their dipoles take the band edge's own slope, in place of the program's estimated offset. A barrier is a plain difference of energies.", "known_error": "This kind missed its check against measurements. The main methods missed five measured migration volumes, all small, by 93% of their mean size on average. Only one was in a host with a gap, germanium, where r²SCAN has the right sign but over twice the size. No saddle's anisotropy was checked. A migration volume can depend on the supercell's size, mostly in oxides and Ge. In r²SCAN a larger supercell changed 13 of 77 migration volumes by over 10% and 0.5 Å³, with a median of 19% among those. Ten of them were among the 32 in oxides, and two among the five in Ge.", "definitions": "Strain and stress are positive in tension. The conventional cell's a lies along x and its b in the plane of x and y, and tensors are listed as xx, yy, zz, yz, xz and xy. The elastic dipole is minus the formation energy's slope in the strain, with the atoms' chemical potentials fixed. The relaxation volume is that energy's slope in the pressure, where 1 Å³ is 6.24 meV/GPa. It's the crystal's change of volume at a fixed number of sites. An atom's listed neighbours are only its nearest, and may leave out bonds that are over about a tenth longer. A charged defect's values depend on where its electrons go, and have the Fermi level tied to the valence band's top unless they name the conduction band. Where a strain splits either edge, dipoles and slopes take its mean. The barrier is the saddle's energy over the lowest form's, which needn't lie beside it, and leaves out the defect's formation. The migration dipole is the saddle's less the mean over the lowest form's orientations, and a positive migration volume means that pressure raises the barrier. Under biaxial strain the crystal is a film on the named plane with a free face, and under uniaxial stress a bar along the named direction with free sides, both by linear elasticity. Slopes are for the printed orientation under each equivalent plane or direction. The series takes at each sign the one that lowers the energy most, as if the defect could turn, and does so for the form and the saddle separately, so it gives the easiest copy of this hop, which needn't be enough for long-range travel. The barrier's slopes hold only while a strain splits the lowest form's orientations by less than kT.", "notes": ["In its lowest form the added Sn has taken a site of Ga, and the lattice nearby has made room for the Ga that it ousted.", "Another saddle on the path lay within 0.15 eV of this one, and could become the highest under strain.", "Another form lay within 0.15 eV of the lowest, and could fall below it under strain.", "Another path's top lay within 0.15 eV of this saddle, and could come lower under strain.", "This charge needn't be the stable one at a given Fermi level.", "Without strain, one such path runs only within one plane, or any equivalent one, and the search found none as low that spreads further."], "host_crystal": {"space_group": "P6_3mc", "a_b_c_Å": {"r²SCAN": [3.184, 3.184, 5.184], "HSE06": [3.185, 3.185, 5.178], "PBEsol": [3.183, 3.183, 5.185]}, "volume_per_atom_Å3": {"r²SCAN": 11.38, "HSE06": 11.37, "PBEsol": 11.37}, "bulk_modulus_GPa": {"r²SCAN": 196, "HSE06": 199, "PBEsol": 189}, "elastic_constants_in_r²SCAN_GPa": {"C11": 362, "C12": 133, "C13": 94, "C33": 400, "C44": 98, "C66": 115}, "band_gap_eV": {"r²SCAN": 2.37, "HSE06": 3.22, "PBEsol": 1.89}, "gap_under_pressure_meV_per_GPa": {"r²SCAN": 35.7, "HSE06": 38.6, "PBEsol": 34.9}}, "lowest_form": {"charge": 2, "net_spin_μB": 0, "structure_in_r²SCAN": {"point_group_within_0.1_Å": "1", "in_words": "One Sn has 4 N at 2.07 to 2.14 Å and 1 Ga at 2.52 Å, and lies on a site of Ga, which in the perfect crystal has 4 neighbours at a mean 1.95 Å. One Ga lies between the sites, with 3 N at 1.86 to 2.01 Å, 1 Ga at 2.38 Å and 1 Ga at 2.65 Å. One Ga lies between the sites, with 1 N at 1.84 Å, 1 N at 2.10 Å, 3 Ga at 2.38 to 2.43 Å, 1 Sn at 2.52 Å and 1 Ga at 2.65 Å. A site of Ga, which in the perfect crystal has 4 neighbours at a mean 1.95 Å, is empty, with 3 N at 2.02 to 2.18 Å and 1 N at 2.37 Å from its middle. The host's other largest moves are N by 0.42 Å, Ga by 0.38 Å and N by 0.37 Å.", "nearest_atoms_Å": ["Sn -0.89 1.89 -0.04", "Ga 0.79 -0.73 -0.92", "Ga -0.58 -0.39 1.00", "N 0.62 -0.83 2.33", "N 2.35 -1.73 -0.77", "N 0.88 1.19 -0.97", "N -0.95 -1.73 -0.76", "N -0.92 3.85 -0.68", "N -2.43 -0.79 1.90", "N -2.67 1.06 -0.80", "N -0.91 2.06 2.09", "Ga -0.96 -1.91 2.86", "Ga -2.67 -0.78 -0.20", "Ga 2.40 -1.76 -2.75", "Ga 0.73 1.12 2.73"]}, "Bader_charges_and_volumes_in_r²SCAN": "Sn +1.92 e and 12.9 Å³; Ga +1.56 e and 9.3 Å³; Ga +0.74 e and 11.1 Å³; the perfect host's Ga +1.67 e and 9.2 Å³; the perfect host's N -1.67 e and 13.6 Å³", "elastic_dipole_eV": {"r²SCAN": [30.9, 31.7, 37.3, -0.8, -0.8, 0.9], "HSE06": [30.6, 30.8, 36.4, -0.7, -1.0, 0.8], "PBEsol": [29.9, 31.0, 36.0, -0.7, -0.6, 0.8]}, "relaxation_volume_Å3": {"r²SCAN": 27.2, "HSE06": 26.3, "PBEsol": 27.4}, "relaxation_volume_with_the_Fermi_level_at_the_conduction_band_Å3": {"r²SCAN": 38.6, "HSE06": 38.7, "PBEsol": 38.6}}, "saddle": {"charge": 2, "net_spin_μB": 0, "structure_in_r²SCAN": {"point_group_within_0.1_Å": "1", "in_words": "One Sn has 2 N at 2.01 to 2.06 Å, 1 Ga at 2.35 Å and 1 Ga at 2.80 Å, and lies 0.73 Å from a site of Ga, which in the perfect crystal has 4 neighbours at a mean 1.95 Å. One N has 4 Ga at 1.92 to 1.97 Å, and lies 0.63 Å from a site of N, which in the perfect crystal has 4 neighbours at a mean 1.95 Å. One Ga lies between the sites, with 2 N at 1.92 to 1.93 Å, 1 N at 2.13 Å, 1 Sn at 2.35 Å and 2 Ga at 2.47 to 2.51 Å. The host's other largest moves are N by 0.50 Å, Ga by 0.45 Å, N by 0.39 Å and N by 0.35 Å.", "nearest_atoms_Å": ["N -0.06 -1.41 -0.41", "Ga 0.75 0.31 -0.64", "Sn -0.69 1.09 1.04", "N 1.71 1.94 -0.27", "Ga 1.49 -2.00 0.59", "Ga -0.20 -1.21 -2.33", "Ga -1.74 -1.84 0.50", "N -0.25 1.05 3.00", "N -2.08 2.10 -0.10", "N -0.09 0.89 -2.50", "Ga 1.62 2.04 -2.24", "Ga -1.91 2.00 3.40"]}, "Bader_charges_and_volumes_in_r²SCAN": "Sn +1.19 e and 17.2 Å³; N -1.63 e and 12.4 Å³; Ga +1.35 e and 9.4 Å³", "elastic_dipole_eV": {"r²SCAN": [33.6, 35.4, 29.5, 5.0, -4.5, -3.0], "HSE06": [32.1, 34.9, 28.9, 5.4, -4.6, -2.6], "PBEsol": [32.1, 34.1, 28.3, 4.9, -3.0, -4.0]}, "relaxation_volume_Å3": {"r²SCAN": 26.8, "HSE06": 25.7, "PBEsol": 26.7}, "relaxation_volume_with_the_Fermi_level_at_the_conduction_band_Å3": {"r²SCAN": 38.2, "HSE06": 38.1, "PBEsol": 37.9}}, "hop": {"largest_moves_between_its_ends": "Sn by (-0.8, -0.4, 0.4) Å and Ga by (-0.9, 0.2, 0.0) Å", "barrier_eV": {"r²SCAN": 1.28, "HSE06": 1.28, "PBEsol": 1.16}, "migration_dipole_eV": {"r²SCAN": [2.2, 4.1, -7.8, 5.0, -4.5, -3.0], "HSE06": [1.4, 4.2, -7.6, 5.4, -4.6, -2.6], "PBEsol": [1.7, 3.6, -7.7, 4.9, -3.0, -4.0]}, "migration_volume_Å3": {"r²SCAN": -0.4, "HSE06": -0.6, "PBEsol": -0.7}, "slopes_of_the_barrier": {"meV_per_%_of_biaxial_strain": {"(0 0 1)": {"r²SCAN": -100, "HSE06": -92, "PBEsol": -90}}, "meV_per_%_of_strain_under_uniaxial_stress": {"[1 0 0]": {"r²SCAN": -21, "HSE06": -12, "PBEsol": -17}, "[1 1 0]": {"r²SCAN": -5, "HSE06": -11, "PBEsol": 10}, "[0 1 0]": {"r²SCAN": -75, "HSE06": -71, "PBEsol": -83}}}, "classical_rates_with_an_assumed_prefactor_of_1e13_per_s": {"at_400_°C": {"log10_of_hops_per_s": {"r²SCAN": 3.4, "HSE06": 3.4, "PBEsol": 4.3}, "factor_at_1_GPa_of_pressure": {"r²SCAN": 1.0, "HSE06": 1.1, "PBEsol": 1.1}, "range_of_the_methods_in_decades": 0.9}, "at_1000_°C": {"log10_of_hops_per_s": {"r²SCAN": 7.9, "HSE06": 8.0, "PBEsol": 8.4}, "factor_at_1_GPa_of_pressure": {"r²SCAN": 1.0, "HSE06": 1.0, "PBEsol": 1.0}, "range_of_the_methods_in_decades": 0.5}}}, "agreement_of_the_methods": "Each of the defect's volumes and slopes has 3 methods. Of the 9 that aren't close to zero, they differ on the sign of 1 (the uniaxial slope for the barrier on [1 1 0]), and their range is a median 10% of the largest size.", "series_in_r²SCAN": {"hydrostatic_pressure": {"volume_change_%": [-1.5, 0.0, 1.5], "pressure_GPa": [3.05, 0.0, -2.84], "lowest_form": {"mean_distance_from_Sn_to_its_4_nearest_N_Å": [2.097, 2.107, 2.116]}, "saddle": {"mean_distance_from_Sn_to_its_2_nearest_N_Å": [2.027, 2.032, 2.038]}, "barrier_eV": [1.269, 1.276, 1.282]}, "biaxial_strain_on_(0 0 1)": {"strain_%": [-2.0, -1.0, 0.0, 1.0, 2.0], "stress_GPa": [-9.67, -4.67, 0.0, 4.32, 8.31], "volume_change_per_unit_strain": 1.53, "lowest_form": {"mean_distance_from_Sn_to_its_4_nearest_N_Å": [2.068, 2.081, 2.107, 2.12, 2.133]}, "saddle": {"mean_distance_from_Sn_to_its_2_nearest_N_Å": [2.033, 2.033, 2.032, 2.035, 2.039]}, "barrier_eV": [1.563, 1.408, 1.276, 1.184, 1.101]}, "uniaxial_stress_along_[1 0 0]_unless_another_is_named": {"strain_%": [-1.0, 0.0, 1.0], "stress_GPa": [-3.1, 0.0, 2.98], "volume_change_per_unit_strain": 0.52, "lowest_form": {"direction": ["[0 1 0]", null, "[1 1 0]"], "mean_distance_from_Sn_to_its_4_nearest_N_Å": [2.094, 2.107, 2.107]}, "saddle": {"direction": ["[1 1 0]", null, "[0 1 0]"], "mean_distance_from_Sn_to_its_2_nearest_N_Å": [2.03, 2.032, 2.032]}, "barrier_eV": [1.294, 1.276, 1.215]}}, "run_times": ["r²SCAN relaxation and search for lower states of the perfect supercell, in the DFT code (156 atoms): 181 s on 8 vCPUs (AMD EPYC).", "r²SCAN relaxation and search for lower states, in the DFT code (157 atoms): 158 s on 8 vCPUs (AMD EPYC).", "r²SCAN relaxations and searches for lower states under strain of the perfect supercell, in the DFT code, 4 runs (156 atoms): 207 to 513 s each on 8 vCPUs (AMD EPYC).", "r²SCAN relaxations and searches for lower states under strain, in the DFT code (157 atoms): 1,426 s on 8 vCPUs (AMD EPYC).", "r²SCAN saddle search and search for lower states, in the DFT code (157 atoms): 707 s on 8 vCPUs (AMD EPYC).", "r²SCAN saddle searches and searches for lower states under strain, in the DFT code (157 atoms): 5,727 s on 8 vCPUs (AMD EPYC).", "HSE06 relaxation and search for lower states of the perfect supercell, in the DFT code (156 atoms): 30 s on one H200.", "HSE06 relaxation and search for lower states, in the DFT code (157 atoms): 34 s on one H200.", "HSE06 saddle search and search for lower states, in the DFT code (157 atoms): 34 s on one H200.", "PBEsol relaxation and search for lower states of the perfect supercell, in the DFT code (156 atoms): 77 s on 8 vCPUs (AMD EPYC).", "PBEsol relaxation and search for lower states, in the DFT code (157 atoms): 105 s on 8 vCPUs (AMD EPYC).", "PBEsol saddle search and search for lower states, in the DFT code (157 atoms): 243 s on 8 vCPUs (AMD EPYC)."]}